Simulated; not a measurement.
{"material": "amorphous Al₀.₉B₀.₁O₁.₅ on GaN", "family": "amorphous insulators on GaN and silicon carbide", "design": {"channel": "GaN", "host": "Al", "guest": "B", "share": 0.1, "nitrogen": 0}, "what": "one periodic stack of amorphous Al₀.₉B₀.₁O₁.₅ and GaN(0001), with two interfaces", "formula": "Al47Ga120B5H18N120O87", "method": "Quenched from the melt with the learned potential PET-MAD, and partly relaxed in r²SCAN with the channel's inner planes held. The barriers use this stack's line-up, HSE06 edges for the channel, and dielectric-dependent PBE0 edges for the vibrating glass. The channel is two mirrored halves, whose backs are capped with hydrogen and face each other across a gap.", "check_against_measurements": {"summary": "Barriers for holes were compared with 18 photoemission values from three groups, mostly of simple oxides on GaN. A change of insulator within one group's values was 0.63 eV off, against 1.03 eV for predicting no change, but among the metal oxides alone it was hardly better than predicting no change. Barriers for electrons failed the same check (1.6 eV off, no better than no change), and oxynitrides, the interface's own dipole and the other properties are unchecked.", "properties": {"barrier for holes": {"bar": "missed, with an error in a change of 0.63 eV, where 0.5 was allowed and predicting no change gives 1.03", "least_change_taken_as_resolved": "0.65 eV"}}, "failed": {"barrier for electrons": "an error in a change of 1.63 eV, against a bar of 0.50 and 1.60 for predicting no change"}}, "known_limit": "Against 12 measured cases on GaN and SiC, ten of this method's conduction edges were within about 0.8 eV, as often high as low. MgO's was about 3 eV too low, and that of an oxide of Al and Ti 1.5 eV too high. So a change in the barrier for electrons between insulators was no better than predicting none.", "caveats": ["By our own rule, a cell is partly crystallised if its cations' strongest Bragg peak is over half a perfect crystal's. Glassy ones have 0.15 to 0.4 of it, and some lie between.", "The hybrid's gaps of these glasses can miss those of real films by about 2 eV either way. Silica's is 9.9 eV against a measured 8.9 (Afanas'ev and Stesmans, 2000), and MgO's barriers on GaN are 2.3 eV for holes and 0.1 for electrons, against a measured 1.2 and 2.8 (Supardan and colleagues, 2019)."], "against_photoemission": "This very pair wasn't compared. In the check's Al₂O₃ on GaN, the insulator's conduction edge over the channel's valence edge is 0.13 eV above the median of 3 series of measurements (whose values span 0.8 eV), and the barrier for holes is within 0.1 eV of the median of 2 series of measurements (whose values span 0.8 eV). This design may miss by another amount.", "quench_ps": 13.8, "partly_crystallised": false, "strongest_bragg_peak_of_the_cations": 0.202, "barriers_ev": {"electrons": 3.345, "holes": 0.872}, "r2scan_gap_at_one_k_point_ev": 1.188, "largest_force_left_ev_angstrom": 0.107, "structure_from_learned_potential": {"lattice_angstrom": [[9.567, 5.524, 0.0], [-9.567, 5.524, 0.0], [0.0, 0.0, 46.988]], "sites_fractional": [["Ga", 0.007, 0.502, 0.5969], ["Ga", 0.1723, 0.8274, 0.5945], ["Ga", 0.9962, 0.9963, 0.5968], ["Ga", 0.1703, 0.3258, 0.5978], ["Ga", 0.3365, 0.6603, 0.5952], ["Ga", 0.332, 0.1616, 0.5954], ["Ga", 0.5022, 0.4993, 0.5934], ["Ga", 0.6691, 0.8326, 0.5988], ["Ga", 0.5091, 0.0042, 0.5941], ["Ga", 0.6674, 0.3366, 0.5936], ["Ga", 0.8328, 0.6666, 0.5967], ["Ga", 0.8364, 0.1768, 0.6006], ["N", 0.171, 0.6626, 0.5815], ["N", 0.337, 0.9981, 0.5822], ["N", 0.1645, 0.1601, 0.5831], ["N", 0.3318, 0.492, 0.5822], ["N", 0.5024, 0.832, 0.584], ["N", 0.4963, 0.3285, 0.5819], ["N", 0.668, 0.6676, 0.582], ["N", 0.8339, 0.0071, 0.5849], ["N", 0.6747, 0.1721, 0.5825], ["N", 0.8395, 0.5026, 0.5834], ["N", 0.0034, 0.8316, 0.5843], ["N", 0.0059, 0.3324, 0.5852], ["Ga", 0.167, 0.6657, 0.5408], ["Ga", 0.3338, 0.9999, 0.541], ["Ga", 0.1661, 0.166, 0.5416], ["Ga", 0.3324, 0.4984, 0.5411], ["Ga", 0.5008, 0.8327, 0.5419], ["Ga", 0.499, 0.3324, 0.5407], ["Ga", 0.6673, 0.6678, 0.5412], ["Ga", 0.8329, 0.0016, 0.5428], ["Ga", 0.6689, 0.1674, 0.5412], ["Ga", 0.8351, 0.5013, 0.5416], ["Ga", 0.0002, 0.8332, 0.5419], ["Ga", 0.0003, 0.3323, 0.5427], ["N", 0.0, 0.5, 0.5282], ["N", 0.1667, 0.8333, 0.5282], ["N", 0.0, 0.0, 0.5282], ["N", 0.1667, 0.3333, 0.5282], ["N", 0.3333, 0.6667, 0.5282], ["N", 0.3333, 0.1667, 0.5282], ["N", 0.5, 0.5, 0.5282], ["N", 0.6667, 0.8333, 0.5282], ["N", 0.5, 0.0, 0.5282], ["N", 0.6667, 0.3333, 0.5282], ["N", 0.8333, 0.6667, 0.5282], ["N", 0.8333, 0.1667, 0.5282], ["Ga", 0.0, 0.5, 0.4866], ["Ga", 0.1667, 0.8333, 0.4866], ["Ga", 0.0, 0.0, 0.4866], ["Ga", 0.1667, 0.3333, 0.4866], ["Ga", 0.3333, 0.6667, 0.4866], ["Ga", 0.3333, 0.1667, 0.4866], ["Ga", 0.5, 0.5, 0.4866], ["Ga", 0.6667, 0.8333, 0.4866], ["Ga", 0.5, 0.0, 0.4866], ["Ga", 0.6667, 0.3333, 0.4866], ["Ga", 0.8333, 0.6667, 0.4866], ["Ga", 0.8333, 0.1667, 0.4866], ["N", 0.1667, 0.6667, 0.4729], ["N", 0.3333, 1.0, 0.4729], ["N", 0.1667, 0.1667, 0.4729], ["N", 0.3333, 0.5, 0.4729], ["N", 0.5, 0.8333, 0.4729], ["N", 0.5, 0.3333, 0.4729], ["N", 0.6667, 0.6667, 0.4729], ["N", 0.8333, 1.0, 0.4729], ["N", 0.6667, 0.1667, 0.4729], ["N", 0.8333, 0.5, 0.4729], ["N", 0.0, 0.8333, 0.4729], ["N", 1.0, 0.3333, 0.4729], ["Ga", 0.1667, 0.6667, 0.4313], ["Ga", 0.3333, 1.0, 0.4313], ["Ga", 0.1667, 0.1667, 0.4313], ["Ga", 0.3333, 0.5, 0.4313], ["Ga", 0.5, 0.8333, 0.4313], ["Ga", 0.5, 0.3333, 0.4313], ["Ga", 0.6667, 0.6667, 0.4313], ["Ga", 0.8333, 1.0, 0.4313], ["Ga", 0.6667, 0.1667, 0.4313], ["Ga", 0.8333, 0.5, 0.4313], ["Ga", 0.0, 0.8333, 0.4313], ["Ga", 1.0, 0.3333, 0.4313], ["N", 0.0, 0.5, 0.4177], ["N", 0.1667, 0.8333, 0.4177], ["N", 0.0, 0.0, 0.4177], ["N", 0.1667, 0.3333, 0.4177], ["N", 0.3333, 0.6667, 0.4177], ["N", 0.3333, 0.1667, 0.4177], ["N", 0.5, 0.5, 0.4177], ["N", 0.6667, 0.8333, 0.4177], ["N", 0.5, 0.0, 0.4177], ["N", 0.6667, 0.3333, 0.4177], ["N", 0.8333, 0.6667, 0.4177], ["N", 0.8333, 0.1667, 0.4177], ["Ga", 0.0, 0.5, 0.376], ["Ga", 0.1667, 0.8333, 0.376], ["Ga", 0.0, 0.0, 0.376], ["Ga", 0.1667, 0.3333, 0.376], ["Ga", 0.3333, 0.6667, 0.376], ["Ga", 0.3333, 0.1667, 0.376], ["Ga", 0.5, 0.5, 0.376], ["Ga", 0.6667, 0.8333, 0.376], ["Ga", 0.5, 0.0, 0.376], ["Ga", 0.6667, 0.3333, 0.376], ["Ga", 0.8333, 0.6667, 0.376], ["Ga", 0.8333, 0.1667, 0.376], ["N", 0.1667, 0.6667, 0.3624], ["N", 0.3333, 1.0, 0.3624], ["N", 0.1667, 0.1667, 0.3624], ["N", 0.3333, 0.5, 0.3624], ["N", 0.5, 0.8333, 0.3624], ["N", 0.5, 0.3333, 0.3624], ["N", 0.6667, 0.6667, 0.3624], ["N", 0.8333, 1.0, 0.3624], ["N", 0.6667, 0.1667, 0.3624], ["N", 0.8333, 0.5, 0.3624], ["N", 0.0, 0.8333, 0.3624], ["N", 1.0, 0.3333, 0.3624], ["H", 0.3333, 1.0, 0.3407], ["H", 0.1667, 0.1667, 0.3407], ["H", 0.3333, 0.5, 0.3407], ["H", 0.5, 0.8333, 0.3407], ["H", 0.6667, 0.6667, 0.3407], ["H", 0.6667, 0.1667, 0.3407], ["H", 0.8333, 0.5, 0.3407], ["H", 0.0, 0.8333, 0.3407], ["H", 1.0, 0.3333, 0.3407], ["Ga", 0.0027, 0.5051, 0.0004], ["Ga", 0.1625, 0.8309, 0.0003], ["Ga", 0.9979, 0.0027, 0.0024], ["Ga", 0.1627, 0.3384, 0.9991], ["Ga", 0.3328, 0.6687, 0.0009], ["Ga", 0.329, 0.1721, 0.0032], ["Ga", 0.5018, 0.5006, 0.9986], ["Ga", 0.6702, 0.8373, 0.0019], ["Ga", 0.4997, 0.005, 0.0012], ["Ga", 0.6633, 0.3341, 0.9995], ["Ga", 0.8357, 0.6709, 0.999], ["Ga", 0.8359, 0.1751, 0.9995], ["N", 0.169, 0.6705, 0.0148], ["N", 0.3297, 0.0011, 0.0128], ["N", 0.1612, 0.1712, 0.015], ["N", 0.3333, 0.5016, 0.0125], ["N", 0.501, 0.8361, 0.0138], ["N", 0.5004, 0.3343, 0.015], ["N", 0.6687, 0.6698, 0.0131], ["N", 0.8324, 0.0054, 0.0143], ["N", 0.6673, 0.1697, 0.0135], ["N", 0.832, 0.5013, 0.0124], ["N", 0.0013, 0.8379, 0.0144], ["N", 0.9991, 0.3377, 0.0144], ["Ga", 0.167, 0.667, 0.0557], ["Ga", 0.3325, 0.9996, 0.0552], ["Ga", 0.1656, 0.1677, 0.0559], ["Ga", 0.3334, 0.4996, 0.0546], ["Ga", 0.5001, 0.8334, 0.0555], ["Ga", 0.501, 0.3341, 0.0557], ["Ga", 0.667, 0.6664, 0.0549], ["Ga", 0.8332, 0.0012, 0.0557], ["Ga", 0.6675, 0.1676, 0.0551], ["Ga", 0.8331, 0.5, 0.0546], ["Ga", 0.0002, 0.8336, 0.0555], ["Ga", 0.0002, 0.3337, 0.0553], ["N", 0.0, 0.5, 0.0689], ["N", 0.1667, 0.8333, 0.0689], ["N", 0.0, 0.0, 0.0689], ["N", 0.1667, 0.3333, 0.0689], ["N", 0.3333, 0.6667, 0.0689], ["N", 0.3333, 0.1667, 0.0689], ["N", 0.5, 0.5, 0.0689], ["N", 0.6667, 0.8333, 0.0689], ["N", 0.5, 0.0, 0.0689], ["N", 0.6667, 0.3333, 0.0689], ["N", 0.8333, 0.6667, 0.0689], ["N", 0.8333, 0.1667, 0.0689], ["Ga", 0.0, 0.5, 0.1105], ["Ga", 0.1667, 0.8333, 0.1105], ["Ga", 0.0, 0.0, 0.1105], ["Ga", 0.1667, 0.3333, 0.1105], ["Ga", 0.3333, 0.6667, 0.1105], ["Ga", 0.3333, 0.1667, 0.1105], ["Ga", 0.5, 0.5, 0.1105], ["Ga", 0.6667, 0.8333, 0.1105], ["Ga", 0.5, 0.0, 0.1105], ["Ga", 0.6667, 0.3333, 0.1105], ["Ga", 0.8333, 0.6667, 0.1105], ["Ga", 0.8333, 0.1667, 0.1105], ["N", 0.1667, 0.6667, 0.1242], ["N", 0.3333, 1.0, 0.1242], ["N", 0.1667, 0.1667, 0.1242], ["N", 0.3333, 0.5, 0.1242], ["N", 0.5, 0.8333, 0.1242], ["N", 0.5, 0.3333, 0.1242], ["N", 0.6667, 0.6667, 0.1242], ["N", 0.8333, 1.0, 0.1242], ["N", 0.6667, 0.1667, 0.1242], ["N", 0.8333, 0.5, 0.1242], ["N", 0.0, 0.8333, 0.1242], ["N", 1.0, 0.3333, 0.1242], ["Ga", 0.1667, 0.6667, 0.1658], ["Ga", 0.3333, 1.0, 0.1658], ["Ga", 0.1667, 0.1667, 0.1658], ["Ga", 0.3333, 0.5, 0.1658], ["Ga", 0.5, 0.8333, 0.1658], ["Ga", 0.5, 0.3333, 0.1658], ["Ga", 0.6667, 0.6667, 0.1658], ["Ga", 0.8333, 1.0, 0.1658], ["Ga", 0.6667, 0.1667, 0.1658], ["Ga", 0.8333, 0.5, 0.1658], ["Ga", 0.0, 0.8333, 0.1658], ["Ga", 1.0, 0.3333, 0.1658], ["N", 0.0, 0.5, 0.1794], ["N", 0.1667, 0.8333, 0.1794], ["N", 0.0, 0.0, 0.1794], ["N", 0.1667, 0.3333, 0.1794], ["N", 0.3333, 0.6667, 0.1794], ["N", 0.3333, 0.1667, 0.1794], ["N", 0.5, 0.5, 0.1794], ["N", 0.6667, 0.8333, 0.1794], ["N", 0.5, 0.0, 0.1794], ["N", 0.6667, 0.3333, 0.1794], ["N", 0.8333, 0.6667, 0.1794], ["N", 0.8333, 0.1667, 0.1794], ["Ga", 0.0, 0.5, 0.2211], ["Ga", 0.1667, 0.8333, 0.2211], ["Ga", 0.0, 0.0, 0.2211], ["Ga", 0.1667, 0.3333, 0.2211], ["Ga", 0.3333, 0.6667, 0.2211], ["Ga", 0.3333, 0.1667, 0.2211], ["Ga", 0.5, 0.5, 0.2211], ["Ga", 0.6667, 0.8333, 0.2211], ["Ga", 0.5, 0.0, 0.2211], ["Ga", 0.6667, 0.3333, 0.2211], ["Ga", 0.8333, 0.6667, 0.2211], ["Ga", 0.8333, 0.1667, 0.2211], ["N", 0.1667, 0.6667, 0.2347], ["N", 0.3333, 1.0, 0.2347], ["N", 0.1667, 0.1667, 0.2347], ["N", 0.3333, 0.5, 0.2347], ["N", 0.5, 0.8333, 0.2347], ["N", 0.5, 0.3333, 0.2347], ["N", 0.6667, 0.6667, 0.2347], ["N", 0.8333, 1.0, 0.2347], ["N", 0.6667, 0.1667, 0.2347], ["N", 0.8333, 0.5, 0.2347], ["N", 0.0, 0.8333, 0.2347], ["N", 1.0, 0.3333, 0.2347], ["H", 0.3333, 1.0, 0.2564], ["H", 0.1667, 0.1667, 0.2564], ["H", 0.3333, 0.5, 0.2564], ["H", 0.5, 0.8333, 0.2564], ["H", 0.6667, 0.6667, 0.2564], ["H", 0.6667, 0.1667, 0.2564], ["H", 0.8333, 0.5, 0.2564], ["H", 0.0, 0.8333, 0.2564], ["H", 1.0, 0.3333, 0.2564], ["Al", 0.474, 0.3212, 0.9467], ["Al", 0.0241, 0.6615, 0.7421], ["O", 0.6139, 0.6039, 0.7362], ["B", 0.9036, 0.5898, 0.7928], ["O", 0.5971, 0.2069, 0.6839], ["O", 0.6906, 0.84, 0.6363], ["Al", 0.8098, 0.1617, 0.8271], ["Al", 0.6208, 0.7567, 0.7524], ["O", 0.4597, 0.2178, 0.871], ["O", 0.6791, 0.8723, 0.9612], ["O", 0.2193, 0.4967, 0.7969], ["O", 0.0484, 0.523, 0.7489], ["O", 0.9645, 0.7025, 0.7747], ["B", 0.7241, 0.8813, 0.8451], ["Al", 0.8918, 0.3409, 0.8816], ["O", 0.0461, 0.5139, 0.9629], ["Al", 0.5089, 0.4913, 0.7083], ["Al", 0.3168, 0.1663, 0.8988], ["O", 0.6267, 0.3016, 0.9605], ["O", 0.5467, 0.4946, 0.8744], ["O", 0.3932, 0.0538, 0.7259], ["Al", 0.1334, 0.0837, 0.8294], ["Al", 0.4122, 0.1944, 0.7453], ["O", 0.1418, 0.0404, 0.6869], ["O", 0.1284, 0.7837, 0.9611], ["O", 0.3248, 0.6134, 0.6339], ["O", 0.0019, 0.9852, 0.7389], ["O", 0.8836, 0.3899, 0.9181], ["O", 0.9932, 0.0272, 0.9625], ["O", 0.3643, 0.6399, 0.881], ["O", 0.3461, 0.9499, 0.6798], ["O", 0.2954, 0.0799, 0.8229], ["B", 0.7172, 0.947, 0.7025], ["O", 0.7974, 0.6628, 0.6351], ["Al", 0.492, 0.0445, 0.9277], ["O", 0.6303, 0.4155, 0.9129], ["Al", 0.2092, 0.6638, 0.651], ["O", 0.2318, 0.8178, 0.632], ["O", 0.5153, 0.2466, 0.7746], ["O", 0.2086, 0.3011, 0.6378], ["Al", 0.1272, 0.4406, 0.7639], ["O", 0.7095, 0.8848, 0.7275], ["Al", 0.1239, 0.8338, 0.8935], ["O", 0.035, 0.7334, 0.8653], ["Al", 0.3654, 0.0476, 0.8539], ["O", 0.2915, 0.1057, 0.6346], ["O", 0.7083, 0.2174, 0.8107], ["B", 0.5268, 0.4307, 0.9007], ["Al", 0.2313, 0.9546, 0.7055], ["O", 0.2504, 0.7911, 0.9103], ["O", 0.0119, 0.9986, 0.7998], ["O", 0.3493, 0.7029, 0.961], ["O", 0.9942, 0.993, 0.6369], ["O", 0.2619, 0.1644, 0.7647], ["Al", 0.1799, 0.4807, 0.8852], ["O", 0.2314, 0.0038, 0.88], ["O", 0.8487, 0.5963, 0.7286], ["Al", 0.3887, 0.8059, 0.8864], ["Al", 0.3488, 0.9879, 0.6448], ["Al", 0.4274, 0.552, 0.8589], ["O", 0.4731, 0.7169, 0.7699], ["O", 0.4049, 0.3268, 0.7247], ["Al", 0.5131, 0.8385, 0.9499], ["O", 0.0319, 0.297, 0.899], ["O", 0.8432, 0.0318, 0.9107], ["Al", 0.8393, 0.022, 0.9481], ["Al", 0.9562, 0.5704, 0.852], ["O", 0.2457, 0.4136, 0.8579], ["Al", 0.1564, 0.3623, 0.8241], ["Al", 0.7672, 0.6274, 0.758], ["Al", 0.962, 0.941, 0.7047], ["O", 0.5209, 0.4844, 0.9616], ["O", 0.1692, 0.5269, 0.9204], ["O", 0.052, 0.5266, 0.635], ["Al", 0.5088, 0.0452, 0.6993], ["O", 0.4091, 0.1395, 0.9266], ["Al", 0.2904, 0.3441, 0.7516], ["O", 0.6478, 0.3511, 0.6324], ["Al", 0.3471, 0.4765, 0.6495], ["Al", 0.0759, 0.0928, 0.7672], ["Al", 0.8333, 0.875, 0.8059], ["Al", 0.6982, 0.0321, 0.8907], ["Al", 0.1562, 0.122, 0.6526], ["O", 0.4104, 0.4266, 0.7798], ["O", 0.0423, 0.4834, 0.8654], ["O", 0.8528, 0.1812, 0.96], ["O", 0.8272, 0.2461, 0.6388], ["Al", 0.6057, 0.3738, 0.8578], ["O", 0.7848, 0.4239, 0.8636], ["O", 0.6533, 0.1542, 0.9115], ["O", 0.5212, 0.0568, 0.6324], ["O", 0.0393, 0.0816, 0.8586], ["O", 0.1339, 0.3183, 0.9593], ["Al", 0.2165, 0.5039, 0.7013], ["O", 0.5231, 0.8974, 0.9139], ["O", 0.4977, 0.4893, 0.6331], ["Al", 0.3861, 0.2687, 0.8011], ["O", 0.6568, 0.8875, 0.8683], ["O", 0.8774, 0.7058, 0.9616], ["Al", 0.654, 0.5012, 0.6473], ["O", 0.3968, 0.3552, 0.9124], ["O", 0.798, 0.1717, 0.8658], ["O", 0.7565, 0.7674, 0.7758], ["O", 0.1509, 0.1416, 0.9133], ["O", 0.102, 0.2642, 0.7613], ["O", 0.9559, 0.564, 0.8154], ["O", 0.6202, 0.9802, 0.6946], ["O", 0.9817, 0.2687, 0.8188], ["Al", 0.6578, 0.2143, 0.6506], ["O", 0.6427, 0.519, 0.6837], ["Al", 0.9533, 0.4008, 0.6627], ["Al", 0.4082, 0.5799, 0.7936], ["O", 0.2607, 0.4772, 0.736], ["O", 0.427, 0.9369, 0.8623], ["Al", 0.0114, 0.1287, 0.8915], ["O", 0.1139, 0.8036, 0.7204], ["O", 0.3754, 0.4975, 0.6861], ["O", 0.0696, 0.3752, 0.6828], ["O", 0.8887, 0.7813, 0.684], ["O", 0.4979, 0.9839, 0.962], ["O", 0.3092, 0.2083, 0.9657], ["Al", 0.1878, 0.6659, 0.9419], ["Al", 0.8296, 0.5996, 0.6923], ["Al", 0.0249, 0.3754, 0.9378], ["O", 0.2328, 0.655, 0.6863], ["O", 0.229, 0.2559, 0.8158], ["B", 0.0012, 0.7699, 0.9479], ["O", 0.8356, 0.973, 0.6852], ["O", 0.8647, 0.4844, 0.6744], ["O", 0.5511, 0.3558, 0.8225], ["Al", 0.7116, 0.3237, 0.9271], ["O", 0.0153, 0.8177, 0.9215], ["O", 0.7629, 0.499, 0.7836], ["Al", 0.1525, 0.1745, 0.9495], ["Al", 0.8304, 0.8494, 0.6547], ["Al", 0.656, 0.3248, 0.7978], ["O", 0.776, 0.7955, 0.8391], ["O", 0.7576, 0.9783, 0.8212], ["O", 0.4836, 0.6154, 0.8263]]}, "structure_after_r2scan": {"lattice_angstrom": [[9.567, 5.524, 0.0], [-9.567, 5.524, 0.0], [0.0, 0.0, 46.988]], "sites_fractional": [["Ga", 0.0064, 0.5018, 0.5971], ["Ga", 0.1724, 0.8277, 0.5953], ["Ga", 0.9963, 0.9959, 0.5975], ["Ga", 0.17, 0.3248, 0.5981], ["Ga", 0.3359, 0.66, 0.5957], ["Ga", 0.3317, 0.1609, 0.5962], ["Ga", 0.5015, 0.4987, 0.5938], ["Ga", 0.6693, 0.8317, 0.5991], ["Ga", 0.5083, 0.0036, 0.5947], ["Ga", 0.6674, 0.336, 0.5937], ["Ga", 0.832, 0.6651, 0.5971], ["Ga", 0.8359, 0.1763, 0.6008], ["N", 0.1712, 0.6631, 0.5818], ["N", 0.3366, 0.9981, 0.5824], ["N", 0.1647, 0.1594, 0.5833], ["N", 0.3314, 0.4919, 0.5824], ["N", 0.5021, 0.8316, 0.5843], ["N", 0.4956, 0.3279, 0.582], ["N", 0.6674, 0.6665, 0.582], ["N", 0.8343, 0.0065, 0.5851], ["N", 0.6741, 0.1712, 0.5825], ["N", 0.8394, 0.5019, 0.5832], ["N", 0.0031, 0.831, 0.5846], ["N", 0.0059, 0.3323, 0.5853], ["Ga", 0.1671, 0.6659, 0.5411], ["Ga", 0.3337, 0.0, 0.5413], ["Ga", 0.1661, 0.1659, 0.5419], ["Ga", 0.3323, 0.4984, 0.5413], ["Ga", 0.5008, 0.8327, 0.5422], ["Ga", 0.4987, 0.3322, 0.541], ["Ga", 0.6672, 0.6676, 0.5414], ["Ga", 0.8331, 0.0017, 0.5431], ["Ga", 0.6688, 0.1673, 0.5414], ["Ga", 0.8351, 0.5014, 0.5417], ["Ga", 0.0001, 0.8331, 0.5423], ["Ga", 0.0004, 0.3324, 0.5429], ["N", 0.0, 0.5, 0.5282], ["N", 0.1667, 0.8333, 0.5282], ["N", 0.0, 0.0, 0.5282], ["N", 0.1667, 0.3333, 0.5282], ["N", 0.3333, 0.6667, 0.5282], ["N", 0.3333, 0.1667, 0.5282], ["N", 0.5, 0.5, 0.5282], ["N", 0.6667, 0.8333, 0.5282], ["N", 0.5, 0.0, 0.5282], ["N", 0.6667, 0.3333, 0.5282], ["N", 0.8333, 0.6667, 0.5282], ["N", 0.8333, 0.1667, 0.5282], ["Ga", 0.0, 0.5, 0.4866], ["Ga", 0.1667, 0.8333, 0.4866], ["Ga", 0.0, 0.0, 0.4866], ["Ga", 0.1667, 0.3333, 0.4866], ["Ga", 0.3333, 0.6667, 0.4866], ["Ga", 0.3333, 0.1667, 0.4866], ["Ga", 0.5, 0.5, 0.4866], ["Ga", 0.6667, 0.8333, 0.4866], ["Ga", 0.5, 0.0, 0.4866], ["Ga", 0.6667, 0.3333, 0.4866], ["Ga", 0.8333, 0.6667, 0.4866], ["Ga", 0.8333, 0.1667, 0.4866], ["N", 0.1667, 0.6667, 0.4729], ["N", 0.3333, 1.0, 0.4729], ["N", 0.1667, 0.1667, 0.4729], ["N", 0.3333, 0.5, 0.4729], ["N", 0.5, 0.8333, 0.4729], ["N", 0.5, 0.3333, 0.4729], ["N", 0.6667, 0.6667, 0.4729], ["N", 0.8333, 1.0, 0.4729], ["N", 0.6667, 0.1667, 0.4729], ["N", 0.8333, 0.5, 0.4729], ["N", 0.0, 0.8333, 0.4729], ["N", 1.0, 0.3333, 0.4729], ["Ga", 0.1667, 0.6667, 0.4313], ["Ga", 0.3333, 1.0, 0.4313], ["Ga", 0.1667, 0.1667, 0.4313], ["Ga", 0.3333, 0.5, 0.4313], ["Ga", 0.5, 0.8333, 0.4313], ["Ga", 0.5, 0.3333, 0.4313], ["Ga", 0.6667, 0.6667, 0.4313], ["Ga", 0.8333, 1.0, 0.4313], ["Ga", 0.6667, 0.1667, 0.4313], ["Ga", 0.8333, 0.5, 0.4313], ["Ga", 0.0, 0.8333, 0.4313], ["Ga", 1.0, 0.3333, 0.4313], ["N", 0.0, 0.5, 0.4177], ["N", 0.1667, 0.8333, 0.4177], ["N", 0.0, 0.0, 0.4177], ["N", 0.1667, 0.3333, 0.4177], ["N", 0.3333, 0.6667, 0.4177], ["N", 0.3333, 0.1667, 0.4177], ["N", 0.5, 0.5, 0.4177], ["N", 0.6667, 0.8333, 0.4177], ["N", 0.5, 0.0, 0.4177], ["N", 0.6667, 0.3333, 0.4177], ["N", 0.8333, 0.6667, 0.4177], ["N", 0.8333, 0.1667, 0.4177], ["Ga", 0.0, 0.5, 0.376], ["Ga", 0.1667, 0.8333, 0.376], ["Ga", 0.0, 0.0, 0.376], ["Ga", 0.1667, 0.3333, 0.376], ["Ga", 0.3333, 0.6667, 0.376], ["Ga", 0.3333, 0.1667, 0.376], ["Ga", 0.5, 0.5, 0.376], ["Ga", 0.6667, 0.8333, 0.376], ["Ga", 0.5, 0.0, 0.376], ["Ga", 0.6667, 0.3333, 0.376], ["Ga", 0.8333, 0.6667, 0.376], ["Ga", 0.8333, 0.1667, 0.376], ["N", 0.1667, 0.6667, 0.3624], ["N", 0.3333, 1.0, 0.3624], ["N", 0.1667, 0.1667, 0.3624], ["N", 0.3333, 0.5, 0.3624], ["N", 0.5, 0.8333, 0.3624], ["N", 0.5, 0.3333, 0.3624], ["N", 0.6667, 0.6667, 0.3624], ["N", 0.8333, 1.0, 0.3624], ["N", 0.6667, 0.1667, 0.3624], ["N", 0.8333, 0.5, 0.3624], ["N", 0.0, 0.8333, 0.3624], ["N", 1.0, 0.3333, 0.3624], ["H", 0.3333, 1.0, 0.3407], ["H", 0.1667, 0.1667, 0.3407], ["H", 0.3333, 0.5, 0.3407], ["H", 0.5, 0.8333, 0.3407], ["H", 0.6667, 0.6667, 0.3407], ["H", 0.6667, 0.1667, 0.3407], ["H", 0.8333, 0.5, 0.3407], ["H", 0.0, 0.8333, 0.3407], ["H", 1.0, 0.3333, 0.3407], ["Ga", 0.0012, 0.5037, 0.0004], ["Ga", 0.1606, 0.8297, 0.0002], ["Ga", 0.9962, 0.002, 0.0022], ["Ga", 0.1609, 0.3374, 0.999], ["Ga", 0.331, 0.6679, 0.0009], ["Ga", 0.3271, 0.1712, 0.0031], ["Ga", 0.5, 0.4993, 0.9988], ["Ga", 0.6682, 0.8362, 0.0018], ["Ga", 0.4982, 0.0042, 0.0008], ["Ga", 0.6614, 0.3327, 0.9995], ["Ga", 0.8341, 0.6697, 0.9993], ["Ga", 0.8342, 0.1735, 0.9995], ["N", 0.1675, 0.6698, 0.0148], ["N", 0.3283, 0.0003, 0.0127], ["N", 0.1595, 0.1706, 0.0151], ["N", 0.3314, 0.5009, 0.0126], ["N", 0.4995, 0.8355, 0.0138], ["N", 0.4988, 0.3329, 0.0151], ["N", 0.6673, 0.6691, 0.0132], ["N", 0.8307, 0.0039, 0.0144], ["N", 0.6657, 0.1684, 0.0135], ["N", 0.8307, 0.5002, 0.0125], ["N", 0.0002, 0.8375, 0.0144], ["N", 0.9977, 0.3365, 0.0144], ["Ga", 0.1668, 0.6669, 0.0556], ["Ga", 0.3323, 0.9995, 0.055], ["Ga", 0.1653, 0.1677, 0.0558], ["Ga", 0.3329, 0.4994, 0.0545], ["Ga", 0.4999, 0.8334, 0.0553], ["Ga", 0.5008, 0.3339, 0.0556], ["Ga", 0.6668, 0.6665, 0.0548], ["Ga", 0.833, 0.0011, 0.0556], ["Ga", 0.6672, 0.1675, 0.055], ["Ga", 0.8328, 0.4998, 0.0545], ["Ga", 0.0001, 0.8337, 0.0555], ["Ga", 1.0, 0.3335, 0.0552], ["N", 0.0, 0.5, 0.0689], ["N", 0.1667, 0.8333, 0.0689], ["N", 0.0, 0.0, 0.0689], ["N", 0.1667, 0.3333, 0.0689], ["N", 0.3333, 0.6667, 0.0689], ["N", 0.3333, 0.1667, 0.0689], ["N", 0.5, 0.5, 0.0689], ["N", 0.6667, 0.8333, 0.0689], ["N", 0.5, 0.0, 0.0689], ["N", 0.6667, 0.3333, 0.0689], ["N", 0.8333, 0.6667, 0.0689], ["N", 0.8333, 0.1667, 0.0689], ["Ga", 0.0, 0.5, 0.1105], ["Ga", 0.1667, 0.8333, 0.1105], ["Ga", 0.0, 0.0, 0.1105], ["Ga", 0.1667, 0.3333, 0.1105], ["Ga", 0.3333, 0.6667, 0.1105], ["Ga", 0.3333, 0.1667, 0.1105], ["Ga", 0.5, 0.5, 0.1105], ["Ga", 0.6667, 0.8333, 0.1105], ["Ga", 0.5, 0.0, 0.1105], ["Ga", 0.6667, 0.3333, 0.1105], ["Ga", 0.8333, 0.6667, 0.1105], ["Ga", 0.8333, 0.1667, 0.1105], ["N", 0.1667, 0.6667, 0.1242], ["N", 0.3333, 1.0, 0.1242], ["N", 0.1667, 0.1667, 0.1242], ["N", 0.3333, 0.5, 0.1242], ["N", 0.5, 0.8333, 0.1242], ["N", 0.5, 0.3333, 0.1242], ["N", 0.6667, 0.6667, 0.1242], ["N", 0.8333, 1.0, 0.1242], ["N", 0.6667, 0.1667, 0.1242], ["N", 0.8333, 0.5, 0.1242], ["N", 0.0, 0.8333, 0.1242], ["N", 1.0, 0.3333, 0.1242], ["Ga", 0.1667, 0.6667, 0.1658], ["Ga", 0.3333, 1.0, 0.1658], ["Ga", 0.1667, 0.1667, 0.1658], ["Ga", 0.3333, 0.5, 0.1658], ["Ga", 0.5, 0.8333, 0.1658], ["Ga", 0.5, 0.3333, 0.1658], ["Ga", 0.6667, 0.6667, 0.1658], ["Ga", 0.8333, 1.0, 0.1658], ["Ga", 0.6667, 0.1667, 0.1658], ["Ga", 0.8333, 0.5, 0.1658], ["Ga", 0.0, 0.8333, 0.1658], ["Ga", 1.0, 0.3333, 0.1658], ["N", 0.0, 0.5, 0.1794], ["N", 0.1667, 0.8333, 0.1794], ["N", 0.0, 0.0, 0.1794], ["N", 0.1667, 0.3333, 0.1794], ["N", 0.3333, 0.6667, 0.1794], ["N", 0.3333, 0.1667, 0.1794], ["N", 0.5, 0.5, 0.1794], ["N", 0.6667, 0.8333, 0.1794], ["N", 0.5, 0.0, 0.1794], ["N", 0.6667, 0.3333, 0.1794], ["N", 0.8333, 0.6667, 0.1794], ["N", 0.8333, 0.1667, 0.1794], ["Ga", 0.0, 0.5, 0.2211], ["Ga", 0.1667, 0.8333, 0.2211], ["Ga", 0.0, 0.0, 0.2211], ["Ga", 0.1667, 0.3333, 0.2211], ["Ga", 0.3333, 0.6667, 0.2211], ["Ga", 0.3333, 0.1667, 0.2211], ["Ga", 0.5, 0.5, 0.2211], ["Ga", 0.6667, 0.8333, 0.2211], ["Ga", 0.5, 0.0, 0.2211], ["Ga", 0.6667, 0.3333, 0.2211], ["Ga", 0.8333, 0.6667, 0.2211], ["Ga", 0.8333, 0.1667, 0.2211], ["N", 0.1667, 0.6667, 0.2347], ["N", 0.3333, 1.0, 0.2347], ["N", 0.1667, 0.1667, 0.2347], ["N", 0.3333, 0.5, 0.2347], ["N", 0.5, 0.8333, 0.2347], ["N", 0.5, 0.3333, 0.2347], ["N", 0.6667, 0.6667, 0.2347], ["N", 0.8333, 1.0, 0.2347], ["N", 0.6667, 0.1667, 0.2347], ["N", 0.8333, 0.5, 0.2347], ["N", 0.0, 0.8333, 0.2347], ["N", 1.0, 0.3333, 0.2347], ["H", 0.3333, 1.0, 0.2564], ["H", 0.1667, 0.1667, 0.2564], ["H", 0.3333, 0.5, 0.2564], ["H", 0.5, 0.8333, 0.2564], ["H", 0.6667, 0.6667, 0.2564], ["H", 0.6667, 0.1667, 0.2564], ["H", 0.8333, 0.5, 0.2564], ["H", 0.0, 0.8333, 0.2564], ["H", 1.0, 0.3333, 0.2564], ["Al", 0.4698, 0.3194, 0.9465], ["Al", 0.0211, 0.6733, 0.7441], ["O", 0.6087, 0.6059, 0.7357], ["B", 0.8828, 0.5816, 0.793], ["O", 0.5808, 0.2135, 0.6823], ["O", 0.69, 0.8363, 0.6365], ["Al", 0.8007, 0.1607, 0.8271], ["Al", 0.6075, 0.7556, 0.7515], ["O", 0.4523, 0.2173, 0.8714], ["O", 0.6749, 0.8707, 0.9613], ["O", 0.2105, 0.4955, 0.7971], ["O", 0.0495, 0.5374, 0.7504], ["O", 0.9482, 0.7007, 0.7764], ["B", 0.716, 0.8787, 0.8446], ["Al", 0.8838, 0.3373, 0.8819], ["O", 0.0441, 0.5119, 0.963], ["Al", 0.5071, 0.4916, 0.7082], ["Al", 0.3099, 0.164, 0.8989], ["O", 0.6222, 0.2991, 0.9608], ["O", 0.5388, 0.4937, 0.8751], ["O", 0.4005, 0.0603, 0.7266], ["Al", 0.1237, 0.0815, 0.8285], ["Al", 0.4024, 0.1937, 0.746], ["O", 0.144, 0.0421, 0.6881], ["O", 0.1243, 0.7808, 0.9612], ["O", 0.321, 0.6117, 0.6343], ["O", 0.9637, 0.9786, 0.7391], ["O", 0.8771, 0.3861, 0.9187], ["O", 0.9896, 0.0255, 0.9625], ["O", 0.3566, 0.6387, 0.8805], ["O", 0.3482, 0.9486, 0.681], ["O", 0.2877, 0.0807, 0.8235], ["B", 0.7134, 0.9512, 0.7011], ["O", 0.794, 0.6582, 0.6352], ["Al", 0.4838, 0.0404, 0.9272], ["O", 0.6196, 0.4122, 0.9141], ["Al", 0.2065, 0.6639, 0.6514], ["O", 0.2326, 0.8197, 0.6327], ["O", 0.4919, 0.2359, 0.7773], ["O", 0.2076, 0.2989, 0.6379], ["Al", 0.1205, 0.4438, 0.7638], ["O", 0.6705, 0.8789, 0.7254], ["Al", 0.1188, 0.8301, 0.8932], ["O", 0.0323, 0.7307, 0.8648], ["Al", 0.3586, 0.0474, 0.854], ["O", 0.2907, 0.1047, 0.6353], ["O", 0.6998, 0.216, 0.8102], ["B", 0.5178, 0.4294, 0.9013], ["Al", 0.2383, 0.9611, 0.7068], ["O", 0.2471, 0.7905, 0.9104], ["O", 0.0022, 0.9993, 0.799], ["O", 0.346, 0.7014, 0.9611], ["O", 0.9946, 0.9917, 0.6374], ["O", 0.2383, 0.1544, 0.7594], ["Al", 0.1724, 0.4785, 0.8848], ["O", 0.2268, 0.0009, 0.8807], ["O", 0.8489, 0.6051, 0.7288], ["Al", 0.3843, 0.8053, 0.886], ["Al", 0.3503, 0.9892, 0.6462], ["Al", 0.4197, 0.5498, 0.8586], ["O", 0.4605, 0.7111, 0.7696], ["O", 0.4047, 0.3297, 0.725], ["Al", 0.5091, 0.8366, 0.9495], ["O", 0.0251, 0.2942, 0.899], ["O", 0.8378, 0.0299, 0.9105], ["Al", 0.8353, 0.0193, 0.9477], ["Al", 0.9453, 0.5661, 0.8524], ["O", 0.2382, 0.4112, 0.8578], ["Al", 0.1478, 0.3605, 0.8239], ["Al", 0.759, 0.6307, 0.7576], ["Al", 0.9644, 0.9305, 0.7054], ["O", 0.5162, 0.4818, 0.962], ["O", 0.1649, 0.525, 0.9201], ["O", 0.0485, 0.5288, 0.6353], ["Al", 0.515, 0.0566, 0.6994], ["O", 0.4024, 0.137, 0.9269], ["Al", 0.2773, 0.3378, 0.7509], ["O", 0.6498, 0.3526, 0.6322], ["Al", 0.3432, 0.4743, 0.6498], ["Al", 0.057, 0.0907, 0.7656], ["Al", 0.8234, 0.8763, 0.805], ["Al", 0.6913, 0.0287, 0.8905], ["Al", 0.1555, 0.1208, 0.6536], ["O", 0.3967, 0.4191, 0.7796], ["O", 0.033, 0.4805, 0.8658], ["O", 0.8484, 0.1771, 0.9602], ["O", 0.8265, 0.2458, 0.639], ["Al", 0.5994, 0.3743, 0.8587], ["O", 0.7762, 0.4212, 0.8656], ["O", 0.6459, 0.1512, 0.9116], ["O", 0.5209, 0.0566, 0.6327], ["O", 0.0332, 0.0775, 0.8585], ["O", 0.129, 0.316, 0.9593], ["Al", 0.2159, 0.5045, 0.701], ["O", 0.5185, 0.8946, 0.9137], ["O", 0.4939, 0.4872, 0.6334], ["Al", 0.3815, 0.2726, 0.8032], ["O", 0.6499, 0.884, 0.8682], ["O", 0.8737, 0.7037, 0.9619], ["Al", 0.6493, 0.4985, 0.6474], ["O", 0.3878, 0.3525, 0.913], ["O", 0.7884, 0.1689, 0.8658], ["O", 0.7433, 0.7685, 0.7752], ["O", 0.1438, 0.1383, 0.9133], ["O", 0.0882, 0.265, 0.7617], ["O", 0.9261, 0.5498, 0.8161], ["O", 0.6437, 0.0153, 0.6909], ["O", 0.9732, 0.2671, 0.8202], ["Al", 0.6574, 0.215, 0.651], ["O", 0.6427, 0.5197, 0.6839], ["Al", 0.9535, 0.399, 0.6626], ["Al", 0.399, 0.5752, 0.7932], ["O", 0.2511, 0.4737, 0.7357], ["O", 0.4239, 0.9397, 0.8628], ["Al", 0.006, 0.1266, 0.891], ["O", 0.1086, 0.8251, 0.7241], ["O", 0.3751, 0.5001, 0.6862], ["O", 0.0745, 0.3755, 0.6814], ["O", 0.8961, 0.7769, 0.6829], ["O", 0.4929, 0.9813, 0.9617], ["O", 0.3047, 0.207, 0.9659], ["Al", 0.1843, 0.664, 0.9417], ["Al", 0.8288, 0.5954, 0.6924], ["Al", 0.021, 0.3739, 0.9374], ["O", 0.2261, 0.6549, 0.6869], ["O", 0.2197, 0.2541, 0.8154], ["B", 0.9971, 0.7663, 0.9479], ["O", 0.8309, 0.9586, 0.6862], ["O", 0.8625, 0.4754, 0.6762], ["O", 0.5471, 0.3597, 0.8235], ["Al", 0.7044, 0.3207, 0.9269], ["O", 0.0097, 0.811, 0.9213], ["O", 0.7459, 0.4919, 0.7817], ["Al", 0.1486, 0.1733, 0.9493], ["Al", 0.8295, 0.846, 0.6553], ["Al", 0.6436, 0.3213, 0.7979], ["O", 0.7686, 0.7941, 0.8381], ["O", 0.7476, 0.9773, 0.821], ["O", 0.4746, 0.6082, 0.8259]]}, "definitions": "The barrier for holes is the channel's valence edge less the insulator's, and that for electrons is the insulator's conduction edge less the channel's. By our own rule, the glass's valence edge passes over one filled level for every 20 anions, which in oxides usually puts it 0.2 to 0.7 eV under the highest, and with nitrogen can put it further. Its conduction edge passes over up to as many empty levels that are spread over fewer than ten atoms.", "run_times": ["r²SCAN and HSE06 on the channel's crystal (4 atoms): 11 s on 16 vCPUs (Intel Xeon).", "melt, quench and vibrations of the glass with PET-MAD, 6 runs (125 atoms): 1,231 to 2,042 s each on 4 vCPUs (AMD EPYC, Intel Xeon).", "r²SCAN relaxation of the glass in the DFT code, 6 runs (125 atoms): 107 to 1,003 s each on 16 vCPUs (AMD EPYC, Intel Xeon).", "levels of the glass in the DFT code, once with HSE06 and twice with dielectric-dependent PBE0, 6 runs (125 atoms): 132 to 288 s each on 16 vCPUs (AMD EPYC, Intel Xeon).", "melt and quench of the insulator on the channel with PET-MAD, 10 runs (307 atoms): 722 to 2,619 s each on 16 vCPUs (AMD EPYC, Intel Xeon).", "r²SCAN relaxation of the stack in the DFT code, 10 runs (397 atoms): 293 to 1,126 s each on 16 vCPUs (AMD EPYC, Intel Xeon)."]}